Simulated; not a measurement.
{"formula": "Li2CN2", "space_group": "I4/mmm", "property": "large polarons", "method": {"name": "r²SCAN, by Fröhlich's model and Feynman's solution of it, from the band masses, the Born charges and the vibrations at Γ", "program": "dft", "known_error": "In our tests on six simple semiconductors and halides, the electrons' coupling lay within 20% of the value that follows from measurements in five (listed by Devreese, arXiv:cond-mat/0004497) and was half of it in CuCl (whose measured phonon we took from memory), and holes, edges of d or f bands and compounds of Pb, Bi or Po weren't tested."}, "notes": ["Masses are in electron masses, at the polar phonons' energy from each band edge, and α is the Fröhlich coupling. The model leaves out short-range forces, which can trap a carrier whatever its α.", "Here k is in the reciprocal vectors of the cell that is given.", "The remaining notes are on the crystal's structure and ground state.", "The gap in r²SCAN is typically 20 to 30% too narrow, by our tests."], "caution": "The crystal's structure or ground state is in some doubt; see the notes after the results.", "structure": {"cell": {"a": 3.656, "c": 8.705}, "sites": [["Li", "4d", 0, 0.5, 0.25], ["C", "2a", 0, 0, 0], ["N", "4e", 0, 0, 0.141]], "relaxed_in": "r²SCAN", "starting_structure": "a measured one from the Crystallography Open Database"}, "values": {"electron_frohlich_coupling": 2.11, "electron_polaron_binding_meV": 185, "electron_polaron_mass_m_e": 1.2, "hole_frohlich_coupling": 3.05, "hole_polaron_binding_meV": 256, "hole_polaron_mass_m_e": 2.9, "mean_longitudinal_polar_phonon_meV": 83}, "ground_state": {"method": "r²SCAN", "program": "dft", "energy_above_hull_meV_per_atom": 0, "magnetic_order": "none"}, "notes_on_the_results": {"notes": ["ε∞ is 2.62 and ε₀ is 5.01, and 1/ε∞ − 1/ε₀, as a mean over directions, is 0.185. The longitudinal polar modes that screen most lie between 65 and 260 meV. One mean stands for them only roughly.", "Electrons, at the zone-boundary point k = (0, 0, 1): the conductivity mass is 0.73, and α uses ⟨√m⟩² = 0.82. Summed over the polar modes, α is 2.11, and with a mean phonon of 85 meV the length √(ħ/2mω) is 7.4 Å. The polaron is bound by 185 meV, and its mass is 1.2. With the band's anisotropy, the coupling is taken to add to the polaron's mass as α = 2.48 would in a round band. By direction and band, the masses run from about 0.54 to 2.6 or more, so one mass stands for them only roughly.", "Holes, at the zone-boundary point k = (0, 0, 1): the conductivity mass is 1.3, and α uses ⟨√m⟩² = 1.5, over 2 bands. Summed over the polar modes, α is 3.05, and with a mean phonon of 80 meV the length √(ħ/2mω) is 5.7 Å. That is only a few atomic spacings, so the model's values are rough, and the carrier may well trap itself and hop. The polaron is bound by 256 meV, and its mass is 2.9. With the band's anisotropy, the coupling is taken to add to the polaron's mass as α = 3.63 would in a round band. The bands' mixing, which is left out, would make the polaron heavier. By direction and band, the masses run from about 0.60 to 5.4 or more, so one mass stands for them only roughly.", "The remaining notes are on the crystal's structure and ground state.", "Learned potentials relaxed some other structures of this formula and put them higher, and DFT didn't calculate them, so one may still be lower."]}, "run_times": {"this_property": ["r²SCAN DFPT Γ-point phonons, permittivity and Born charges with their ground state (5 atoms, 147 k-points, further k-points of its own for the field's response): 12 s on 4 vCPUs (AMD EPYC).", "r²SCAN single point with band energies (5 atoms, 147 k-points, bands at 49 k-points): 5 s on 4 vCPUs (AMD EPYC).", "Together these used 68 vCPU-seconds."]}}